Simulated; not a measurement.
{"formula": "La6SiSe3S2", "space_group": "C2/m", "property": "optical response and colour of a metal", "method": {"name": "r²SCAN+rVV10", "program": "dft", "known_error": "In our tests on 21 metals, its reflectance near 633 nm missed the measured one by 4 percentage points in the median, but by 19 to 28 in copper, TiN and AuAl₂, and in an earlier test by 38 in VN."}, "notes": ["The spectrum is that of independent particles, without local fields or spin–orbit coupling. The free electrons' damping isn't calculated, but taken as 0.1 eV. The transitions between bands are smeared by 0.1 eV, and their lifetimes, which would smooth peaks and dips, are left out.", "A reflectance is a flat surface's at normal incidence, and the colour is that of its mirror reflection in daylight. They and ε are means over polarisations. The film is free-standing and has that mean ε, and the sunlight is AM1.5G. The sphere is far smaller than the wavelength, and a value for a range is a mean over photon energy.", "r²SCAN+rVV10 misplaces the f levels of La, so the transitions from or to them are unreliable.", "The lowest plasmon is taken as the first energy at which ε₁ rises through zero with an ε₂ under 2, or under 5 if that zero is sharp. The strongest peak of energy loss can lie far higher. Over 8 eV ε₁ often grazes zero, so the plasmon can be many eV wide, and another zero could have counted. Its energy hasn't been tested against measurement."], "structure": {"cell": {"a": 18.692, "b": 4.268, "c": 8.563, "beta": 104.11}, "sites": [["La", "4i", 0.1633, 0, 0.0901], ["La", "4i", 0.1697, 0, 0.5742], ["La", "4i", 0.4968, 0, 0.7561], ["Si", "2a", 0, 0, 0], ["Se", "2c", 0, 0, 0.5], ["Se", "4i", 0.3333, 0, 0.1693], ["S", "4i", 0.332, 0, 0.6654]], "relaxed_in": "r²SCAN+rVV10", "starting_structure": "a calculated one from the Alexandria database"}, "values": {"unscreened_plasma_energy_of_free_electrons_eV": 3.39, "least_unscreened_plasma_energy_over_polarisations_eV": 2.91, "polarisation_of_plasmon_and_onset": "in the direction in which the crystal conducts best", "lowest_plasmon_eV": 11.73, "interband_onset_eV": null, "reflectance_percent": {"450 nm": 22, "550 nm": 22, "633 nm": 26, "650 nm": 28}, "permittivity_at_633_nm": {"ε1": 0.97, "ε2": 4.7}, "interband_ε2": {"0.5 eV": 33, "0.75 eV": 12, "1 eV": 4.7, "1.25 eV": 3.6, "1.5 eV": 4.2, "2 eV": 4.5, "3 eV": 4.5, "5 eV": 7.0}, "colour_CIELAB": {"L*": 55, "a*": 3, "b*": 2, "C*": 4}, "sunlight_absorbed_by_an_opaque_piece_percent": 56, "daylight_through_a_10_nm_film_percent": 63, "width_of_hyperbolic_range_eV": 0.0, "absorption_of_a_small_sphere_in_water_um2_per_um3": {"400 to 700 nm": 21, "700 to 1350 nm": 20}, "mean_interband_ε2_from_800_to_2500_nm": 9.2}, "ground_state": {"method": "r²SCAN+rVV10", "program": "dft", "energy_above_hull_meV_per_atom": 18, "magnetic_order": "none"}, "notes_on_the_results": {"notes": ["The free electrons' plasma energy is 3.39 eV (3.8 along b, 3.4 at 44° from c and 2.9 at 30° from a). The plasmon is given for light polarised in the direction in which the crystal conducts best. That polarisation's ε₁ first rises through zero at 1.93 eV, but with an ε₂ of 4.7 that is too damped to count as a plasmon. With such a loss a zero counts only if its width is under a fifth of its energy, and this one's width is 1.88 eV. The lowest zero that is sharp, or has little loss, is the plasmon at 11.73 eV.", "Up to 8 eV, the mean ε₂ of the transitions between bands has local peaks of 5.2 at 1.8 eV and 8.6 at 5.5 eV. For light polarised in the direction in which the crystal conducts best, the ε₂ of the transitions between bands is already over 1 at 0.3 eV, the lowest energy that is looked at, so no onset is given. A clear window, in which it stays under 1 just above the plasmon, is looked for only where the plasmon lies under 5 eV.", "At 633 nm, depending on the polarisation, the reflectance runs from 24 to 29%, a contrast of 5 points.", "Between 0.5 and 5 eV, a small sphere of it in water absorbs with its most prominent peak at 1.37 eV, where its cross-section for each volume is 38 μm² per μm³ and ε is −3.4 + 3.2i for the polarisation that absorbs most. The sphere's plasmon needs ε₁ near −3.5 and a small ε₂.", "From 7.21 eV to 7.62 eV, ε₁ is negative for one polarisation and positive for another, and that is the widest of several such stretches. But to count as hyperbolic it has to be larger in size than ε₂ in both, and no such range is 0.05 eV wide. Within that stretch it comes nearest at 7.38 eV, where ε is −0.24 + 6.3i along b and 0.30 + 7.0i at 29° from a."]}, "run_times": {"this_property": ["r²SCAN+rVV10 single point with independent-particle optics (12 atoms, 200 k-points, 100-point k-mesh for the optics, 229 bands, k·p interpolation between the k-points): 80 s on 16 vCPUs (AMD EPYC)."]}}